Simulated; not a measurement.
{"formula": "NbS3", "space_group": "P-1", "property": "surface energy and band edges", "of": {"face": "(1 0 0)", "termination": "S, with S at 0.54 Å and Nb at 0.78 Å beneath it as cut"}, "method": {"name": "r²SCAN+rVV10 on a slab, with HSE06 for the band edges that are marked so", "program": "dft", "known_error": "In our tests on ten faces, ionisation energies were on average 0.4 eV off in HSE06 and 0.8 in r²SCAN, and up to 1.1 and 1.7 too low (MgO), and seven faces' affinities 0.3 and 0.4 eV off on average, and up to 0.9 and 1.2; the surface energy is untested."}, "notes": ["Layers, chains or molecules can stay where the learned potential left them, with forces under the limit, so the outer atoms' moves are unsure.", "The cut breaks 6.4 Nb–S (2.64 to 2.67 Å) bonds per nm², for the two new faces together.", "The slab is bare and stoichiometric. A learned potential (PET-OMat) chose its cut and starting positions, from which r²SCAN+rVV10 relaxed it, with its middle held. A reconstruction may have been missed."], "caution": "The crystal's structure or ground state is in some doubt; see the notes after the results.", "values": {"surface_energy_J_per_m2": 0.47, "ionisation_energy_eV": 4.77, "electron_affinity_eV": 4.3, "ionisation_energy_hse06_eV": 5.08, "electron_affinity_hse06_eV": 3.99, "gap_at_face_eV": 0.47, "tensile_surface_stress_averaged_over_directions_N_per_m": 0.5, "outer_atoms_move_out_from_slab_middle_A": {"S": {"least": 0.03, "greatest": 0.4}}}, "structure": {"cell": {"a": 4.995, "b": 6.754, "c": 9.184, "alpha": 90.07, "beta": 97.19, "gamma": 90.02}, "sites": [["Nb", "2i", 0.2137, 0.0973, 0.3447], ["Nb", "2i", 0.2167, 0.6492, 0.3537], ["S", "2i", 0.0244, 0.6229, 0.8126], ["S", "2i", 0.0352, 0.133, 0.837], ["S", "2i", 0.26, 0.3661, 0.544], ["S", "2i", 0.2651, 0.8856, 0.5633], ["S", "2i", 0.3662, 0.8678, 0.1564], ["S", "2i", 0.3779, 0.3764, 0.1857]], "relaxed_in": "r²SCAN+rVV10", "starting_structure": "a calculated one from the Materials Project", "slab": {"atoms": 80, "thickness_A": 24.8, "surface_cell": {"a": 6.75, "b": 9.18, "gamma": 90.1}}}, "ground_state": {"method": "r²SCAN+rVV10", "program": "dft", "energy_above_hull_meV_per_atom": 21, "magnetic_order": "none"}, "notes_on_the_results": {"notes": ["The remaining notes are on the crystal's structure and ground state.", "The crystal lies 21 meV per atom above another structure of this formula, one from the Materials Project in space group P2_1/m.", "In r²SCAN+rVV10, a gap as narrow as this crystal's is often half the real one, or less."]}, "run_times": {"this_property": ["The learned potential PET-OMat, first guess at the structure, which DFT may not use (16 atoms): 11 s on 4 vCPUs (Intel Xeon).", "The learned potential PET-OMat, screening and relaxations of candidate slabs, 3 runs (at most 128 atoms): from 1.8 min (1 face) to 5.9 min (14 faces) on 16 vCPUs (AMD EPYC), summing to 10 min.", "r²SCAN+rVV10 relaxation in a fixed cell, 8 runs (cell with vacuum): from 74 s (48 atoms, 20 k-points, 2 steps) to 17 min (96 atoms, 8 k-points, 5 steps) on 16 vCPUs (AMD EPYC), summing to 72 min.", "r²SCAN+rVV10 single point, 15 runs: from 10 s (16 atoms, 150 k-points) to 5.5 min (96 atoms, 15 k-points, cell with vacuum) on 16 vCPUs (AMD EPYC), summing to 25 min.", "r²SCAN+rVV10 single point with band energies, 6 runs: from 11 s (16 atoms, 64 k-points, bands at 1 k-point) to 9.5 min (96 atoms, 15 k-points, bands at 17 k-points, cell with vacuum) on 16 vCPUs (AMD EPYC), summing to 26 min.", "HSE06 single point with band energies (16 atoms, 64 k-points, bands at 5 k-points): 2.8 min on 32 vCPUs (Intel Xeon).", "HSE06 single point, 2 runs (cell with vacuum): 11 min (32 atoms, 12 k-points) and 18 min (48 atoms, 6 k-points) on 16 vCPUs (AMD EPYC).", "HSE06 single point, 2 runs (64 atoms, 6 k-points, cell with vacuum): 32 to 39 min each on 32 vCPUs.", "Together these used 83 vCPU-hours.", "These runs were for 4 cuts of its faces together."]}}